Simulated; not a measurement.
{"formula": "Pb4Bi2S7", "space_group": "R-3m", "property": "spin–orbit splittings at the band edges", "method": {"name": "r²SCAN with spin–orbit coupling", "program": "dft", "known_error": "In our tests on 11 semiconductors with no atom heavier than tellurium, r²SCAN's split-off energies were typically 5% under the measured ones (in Carrier and Wei, arXiv:cond-mat/0403409), while its gaps are usually too narrow, and its spin splittings have had only one test against measurement (Sakano et al., arXiv:1205.3005)."}, "notes": ["The bands, and so the gap, were made self-consistent with spin–orbit coupling, with no atom moved.", "The crystal has an inversion, which with time reversal keeps every level twofold, so no band's spins are split.", "Coordinates of k are in the reciprocal axes of the conventional cell.", "The remaining notes are on the crystal's structure and ground state.", "The ground state's two gaps alone don't show whether spin–orbit coupling has inverted the bands.", "Without spin–orbit coupling, the gap in r²SCAN+rVV10 of a compound of Pb, Bi or Po can be far wider than the real one, as it is in PbTe and Bi₂Te₃.", "With spin–orbit coupling a gap in r²SCAN+rVV10 is usually too narrow, unless the bands are inverted, so it needn't be nearer the real one than the gap without."], "caution": "Some of these results are doubtful; see the notes after them.", "values": {"r²SCAN_gap_without_the_coupling_eV": 0.84, "r²SCAN_gap_with_the_coupling_eV": 0.37, "valence_top_at": "near k = (0.03, 0.01, 0.14)", "conduction_bottom_at": "Γ", "valence_spin_splitting_meV": 0, "valence_spin_splitting_coefficient_α_eV_Å": 0, "conduction_spin_splitting_meV": 0, "conduction_spin_splitting_coefficient_α_eV_Å": 0}, "structure": {"cell": {"a": 4.122, "c": 69.264}, "sites": [["Pb", "6c", 0, 0, 0.076], ["Pb", "6c", 0, 0, 0.308], ["Bi", "6c", 0, 0, 0.4609], ["S", "3a", 0, 0, 0], ["S", "6c", 0, 0, 0.1472], ["S", "6c", 0, 0, 0.2322], ["S", "6c", 0, 0, 0.3839]], "relaxed_in": "r²SCAN+rVV10", "starting_structure": "a calculated one, made by putting other elements into a structure from the Materials Project or the Crystallography Open Database and relaxing it with the learned potential PET-OMat"}, "ground_state": {"method": "r²SCAN+rVV10", "program": "dft", "energy_above_hull_meV_per_atom": 18, "magnetic_order": "none"}, "notes_on_the_results": {"notes": ["In so narrow a gap the coupling may have inverted the bands, which this calculation doesn't check.", "Without the coupling, neither edge is a threefold level that lies clear of the other bands, so no split-off energy is given."]}, "run_times": {"this_property": ["r²SCAN single point, 2 runs (13 atoms): 8 s (169 k-points) and 21 s (49 k-points) on 4 vCPUs.", "r²SCAN single point with band energies (13 atoms, 100 k-points, bands at 48 k-points): 9 s on 16 vCPUs (AMD EPYC).", "r²SCAN single point with band energies (13 atoms, 100 k-points, bands at 4 k-points): 10 s on 4 vCPUs (Intel Xeon Platinum 8488C).", "r²SCAN+SOC single point with band energies (13 atoms, 49 k-points, with a search for the band edges over many further k-points): 12 s on 16 vCPUs (Intel Xeon).", "Together these used 8.2 vCPU-minutes."]}}